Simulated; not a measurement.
{"formula": "YAuGa2", "space_group": "Cmcm", "property": "optical response and colour of a metal", "method": {"name": "r²SCAN", "program": "dft", "known_error": "In our tests on 21 metals, its reflectance near 633 nm missed the measured one by 4 percentage points in the median, but by 19 to 28 in copper, TiN and AuAl₂, and in an earlier test by 38 in VN."}, "notes": ["The spectrum is that of independent particles, without local fields or spin–orbit coupling. The free electrons' damping isn't calculated, but taken as 0.1 eV. The transitions between bands are smeared by 0.1 eV, and their lifetimes, which would smooth peaks and dips, are left out.", "A reflectance is a flat surface's at normal incidence, and the colour is that of its mirror reflection in daylight. They and ε are means over polarisations. The film is free-standing and has that mean ε, and the sunlight is AM1.5G. The sphere is far smaller than the wavelength, and a value for a range is a mean over photon energy.", "r²SCAN puts the filled d bands of Au too high, so any transitions from them begin too low, in a true metal by some tenths of an eV.", "The lowest plasmon is taken as the first energy at which ε₁ rises through zero with an ε₂ under 2, or under 5 if that zero is sharp. The strongest peak of energy loss can lie far higher. Over 8 eV ε₁ often grazes zero, so the plasmon can be many eV wide, and another zero could have counted. Its energy hasn't been tested against measurement."], "values": {"unscreened_plasma_energy_of_free_electrons_eV": 4.12, "least_unscreened_plasma_energy_over_polarisations_eV": 3.87, "polarisation_of_plasmon_and_onset": "along b", "lowest_plasmon_eV": 13.95, "interband_onset_eV": null, "reflectance_percent": {"450 nm": 56, "550 nm": 56, "633 nm": 55, "650 nm": 55}, "permittivity_at_633_nm": {"ε1": 3.7, "ε2": 25}, "interband_ε2": {"0.5 eV": 26, "0.75 eV": 19, "1 eV": 29, "1.25 eV": 36, "1.5 eV": 32, "2 eV": 24, "3 eV": 17, "5 eV": 7.8}, "colour_CIELAB": {"L*": 80, "a*": -1, "b*": 0, "C*": 1}, "sunlight_absorbed_by_an_opaque_piece_percent": 43, "daylight_through_a_10_nm_film_percent": 18, "width_of_hyperbolic_range_eV": 0.0, "absorption_of_a_small_sphere_in_water_um2_per_um3": {"400 to 700 nm": 12, "700 to 1350 nm": 4.0}, "mean_interband_ε2_from_800_to_2500_nm": 28}, "structure": {"cell": {"a": 4.478, "b": 10.285, "c": 6.623}, "sites": [["Y", "4c", 0, 0.0904, 0.25], ["Au", "4c", 0, 0.7966, 0.25], ["Ga", "8f", 0, 0.3805, 0.0521]], "relaxed_in": "r²SCAN", "starting_structure": "a calculated one from the Alexandria database"}, "ground_state": {"method": "r²SCAN", "program": "dft", "energy_above_hull_meV_per_atom": 4, "magnetic_order": "none"}, "notes_on_the_results": {"notes": ["The free electrons' plasma energy is 4.12 eV (3.9 along a, 4.5 along b and 4.0 along c). The plasmon is given for light polarised along b, where the crystal conducts best. That polarisation's ε₁ first rises through zero at 0.75 eV, but with an ε₂ of 19 that is too damped to count as a plasmon. The lowest zero that is sharp, or has little loss, is the plasmon at 13.95 eV.", "Up to 8 eV, the mean ε₂ of the transitions between bands has a local peak of 37 at 1.3 eV. For light polarised along b, the ε₂ of the transitions between bands is already over 1 at 0.3 eV, the lowest energy that is looked at, so no onset is given. A clear window, in which it stays under 1 just above the plasmon, is looked for only where the plasmon lies under 5 eV.", "At 633 nm, by axis, ε is 11 + 20i along a, 0.83 + 28i along b and −0.62 + 26i along c. Depending on the polarisation, it reflects 49% along a, 58% along b and 58% along c, a contrast of 10 points by the unrounded values.", "The absorption of a small sphere of it in water has no strong, clear peak between 0.5 and 5 eV, but rises to 65 μm² per μm³ by 5 eV. The sphere's plasmon needs ε₁ near −3.5 and a small ε₂.", "From 1.90 eV to 2.91 eV, ε₁ is negative for one polarisation and positive for another, and that is the widest of several such stretches. But to count as hyperbolic it has to be larger in size than ε₂ in both, and no such range is 0.05 eV wide. Within that stretch it comes nearest at 2.48 eV, where ε is 8.6 + 25i along a, −8.1 + 24i along b and −2.2 + 18i along c."]}, "run_times": {"this_property": ["r²SCAN single point with independent-particle optics (8 atoms, 480 k-points, 240-point k-mesh for the optics, 112 bands, k·p interpolation between the k-points): 94 s on 4 vCPUs (AMD EPYC)."]}}